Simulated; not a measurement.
{"formula": "TbCr2Si2", "space_group": "I4/mmm", "property": "optical response and colour of a metal", "method": {"name": "r²SCAN", "program": "our DFT code", "known_error": "In our tests on 21 metals, its reflectance near 633 nm missed the measured one by 4 percentage points in the median, but by 19 to 28 in copper, TiN and AuAl₂, and in an earlier test by 38 in VN."}, "notes": ["The spectrum is that of independent particles, without local fields or spin–orbit coupling. The free electrons' damping isn't calculated, but taken as 0.1 eV. The transitions between bands are smeared by 0.1 eV, and their lifetimes, which would smooth peaks and dips, are left out.", "A reflectance is a flat surface's at normal incidence, and the colour is that of its mirror reflection in daylight. They and ε are means over polarisations. The film is free-standing and has that mean ε, and the sunlight is AM1.5G. The sphere is far smaller than the wavelength, and a value for a range is a mean over photon energy. The dip is the lowest clear local minimum from 390 to 750 nm, and its place is only rough.", "These are the figures of the magnetic order that is given, and can change much with that order. The plasma energy and colour can be far off if the moments are false. The 4f electrons of Tb are held in the core, so every transition from or to them is missing.", "The lowest plasmon is taken as the first energy at which ε₁ rises through zero with an ε₂ under 2, or under 5 if that zero is sharp. The strongest peak of energy loss can lie far higher. Over 8 eV ε₁ often grazes zero, so the plasmon can be many eV wide, and another zero could have counted. Its energy hasn't been tested against measurement.", "The remaining notes are on the crystal's structure and ground state.", "Tb is calculated as trivalent, with its 4f electrons held in the core, so their moment and levels are left out. Its PAW file is pslibrary's, regenerated with an added f projector that was set by agreement with VASP.", "r²SCAN can give a metal moments that are too large, or that the real one lacks, and can choose the wrong order.", "r²SCAN's large moments on Cr made several metals' volumes over 5% too large in our tests."], "values": {"unscreened_plasma_energy_of_free_electrons_eV": 3.08, "least_unscreened_plasma_energy_over_polarisations_eV": 2.66, "polarisation_of_plasmon_and_onset": "across c", "lowest_plasmon_eV": 16.98, "interband_onset_eV": null, "reflectance_percent": {"450 nm": 41, "550 nm": 51, "633 nm": 54, "650 nm": 52}, "permittivity_at_633_nm": {"ε1": 15, "ε2": 27}, "dip_in_reflectance": {"wavelength_nm": 460, "reflectance_percent": 41}, "interband_ε2": {"0.5 eV": 8.5, "0.75 eV": 27, "1 eV": 23, "1.25 eV": 19, "1.5 eV": 12, "2 eV": 29, "3 eV": 18, "5 eV": 7.4}, "colour_CIELAB": {"L*": 77, "a*": 3, "b*": 9, "C*": 9}, "sunlight_absorbed_by_an_opaque_piece_percent": 51, "daylight_through_a_10_nm_film_percent": 23, "width_of_hyperbolic_range_eV": 0.0, "absorption_of_a_small_sphere_in_water_um2_per_um3": {"400 to 700 nm": 12, "700 to 1350 nm": 5.1}, "mean_interband_ε2_from_800_to_2500_nm": 19}, "structure": {"cell": {"a": 3.986, "c": 10.7}, "sites": [["Tb", "2a", 0, 0, 0], ["Cr", "4d", 0, 0.5, 0.25], ["Si", "4e", 0, 0, 0.3885]], "relaxed_in": "r²SCAN", "starting_structure": "a calculated one from the Materials Project"}, "ground_state": {"method": "r²SCAN", "program": "our DFT code", "energy_above_hull_meV_per_atom": 0, "magnetic_order_without_4f_moments": "antiferromagnetic"}, "notes_on_the_results": {"notes": ["The free electrons' plasma energy is 3.08 eV (3.3 across c and 2.7 along c). The plasmon is given for light polarised across c, where the crystal conducts best. That polarisation's ε₁ first rises through zero at 0.50 eV, but with an ε₂ of 18 that is too damped to count as a plasmon. The lowest zero that is sharp, or has little loss, is the plasmon at 16.98 eV.", "Up to 8 eV, the mean ε₂ of the transitions between bands has local peaks of 25 at 0.8 eV, 29 at 2.0 eV, 18 at 3.0 eV and 8.6 at 7.1 eV. For light polarised across c, the ε₂ of the transitions between bands is already over 1 at 0.3 eV, the lowest energy that is looked at, so no onset is given. A clear window, in which it stays under 1 just above the plasmon, is looked for only where the plasmon lies under 5 eV.", "At 633 nm, depending on the polarisation, it reflects 52% across c and 57% along c, a contrast of 5 points.", "Between 0.5 and 5 eV, a small sphere of it in water absorbs with its most prominent peak at 2.60 eV, where its cross-section for each volume is 17 μm² per μm³ and ε is 2.9 + 11i for the polarisation that absorbs most. By 5 eV that cross-section has risen further, to 58. The sphere's plasmon needs ε₁ near −3.5 and a small ε₂.", "From 4.70 eV to 5.63 eV, ε₁ is negative for one polarisation and positive for another, and that is the widest of several such stretches. But to count as hyperbolic it has to be larger in size than ε₂ in both, and no such range is 0.05 eV wide. Within that stretch it comes nearest at 5.45 eV, where ε is 1.4 + 7.3i across c and −1.1 + 6.0i along c."]}, "run_times": {"this_property": ["Our DFT code, r²SCAN single point with independent-particle optics (5 atoms, 972 k-points, 41 empty bands, spin-polarised): 6.8 min on 4 vCPUs (AMD EPYC)."]}}